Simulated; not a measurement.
{"formula": "SrPd3Te", "space_group": "I4mm", "property": "plasma frequency and Fermi velocity", "method": {"name": "r²SCAN", "program": "The DFT code and BoltzTraP2 26.3.1", "known_error": "In our tests on 28 metals, its plasma frequencies missed the measured ones by 13% in the median and were mostly too high, most of all in the magnets Fe and FeSn, at 1.7 and 2.6 times the measured."}, "notes": ["BoltzTraP2 interpolated the bands from 1183 irreducible k-points. The sums over the Fermi surface are at 300 K, without spin–orbit coupling. The plasma frequency is Drude's, unscreened. All electrons are taken to have one mean free path λ, which isn't calculated. Correlations that make electrons heavier are left out."], "values": {"plasma_frequency_eV": 3.4, "rms_fermi_velocity_1e5_m_per_s": 3.41, "resistivity_times_mean_free_path_1e-16_ohm_m2": 15.5, "lowest_plasma_frequency_eV": 3.35, "highest_plasma_frequency_eV": 3.43, "resistivity_times_mean_free_path_along_best_axis_1e-16_ohm_m2": 15.2, "resistivity_times_mean_free_path_along_worst_axis_1e-16_ohm_m2": 16.1}, "structure": {"cell": {"a": 4.446, "c": 10.999}, "sites": [["Sr", "2a", 0, 0, 0], ["Pd", "2a", 0, 0, 0.4071], ["Pd", "4b", 0, 0.5, 0.2631], ["Te", "2a", 0, 0, 0.6389]], "relaxed_in": "r²SCAN", "starting_structure": "a calculated one from the Alexandria database"}, "ground_state": {"method": "r²SCAN", "program": "dft", "energy_above_hull_meV_per_atom": 175, "magnetic_order": "none"}, "notes_on_the_results": {"notes": ["The plasma frequency is 3.43 eV in the ab plane and 3.35 along c, with a root mean square of 3.40. On their own k-mesh, these sums have 0.83 states per eV and atom at the Fermi level.", "The resistivity times λ is 15.2 × 10⁻¹⁶ Ω m² in the ab plane and 16.1 along c, with a harmonic mean of 15.5."]}, "run_times": {"this_property": ["r²SCAN single point with band energies, 5 runs (5 atoms, 400 k-points): from 24 s (bands at 89 k-points) to 65 s (bands at 320 k-points) on 4 vCPUs (Intel Xeon), summing to 4.2 min.", "r²SCAN single point with band energies, 2 runs (5 atoms, 400 k-points): 20 s (bands at 444 k-points) and 40 s (bands at 1,183 k-points) on 16 vCPUs (Intel Xeon).", "BoltzTraP2, band interpolation and Boltzmann transport, 4 runs (5 atoms, 3 bands): from 4 s (89 irreducible k-points) to 10 s (1,183 irreducible k-points) on 4 vCPUs (AMD EPYC), summing to 23 s.", "Together these used 34 vCPU-minutes."]}}